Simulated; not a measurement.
{"series": "SiH2Cl2* → SiHCl2* + H* on TaSi₂(10-12)", "what_changes": "the layer that covers the face", "about": "These values are gathered from the members' own records, and the series may have further members that aren't given here. A pair of members is compared in the methods that have both. The methods disagree on it if two put it in opposite orders, each by more than any stated margin, and it's otherwise too close to tell if one is within that margin. Signs are counted likewise. A percentage is null where the mean size is within the margin. Agreement between methods doesn't show that they're right.", "quantities": [{"quantity": "the top above the free molecule, in eV", "methods_and_checks": ["Plane-wave PAW DFT. rev-vdW-DF2 made the structures and vibrations, from starts that learned potentials proposed, and r²SCAN+rVV10, optB88-vdW and RPBE are single points on those structures. optB88-vdW is close kin to rev-vdW-DF2, so their agreement shows little. RPBE has no dispersion, so it binds large fragments too weakly, to the slab and to each other. A star marks what is adsorbed. Energies are electronic, with no zero-point energy unless they say so. PET-MAD ran with D3 dispersion. A covered cell keeps its whole layer, and no barrier to getting through that is counted. Against 15 barriers of small molecules on Ru, Rh, Ir and NiAl, derived from measurements (three are those of functionals that match molecular beams, one of them RPBE), the mean absolute error was 0.41 eV (46% of the mean size) in rev-vdW-DF2, 0.50 (55%) in r²SCAN+rVV10, 0.35 (39%) in optB88-vdW and 0.16 (18%) in RPBE. On average rev-vdW-DF2 put the 7 from the gas 0.56 eV (77%) too low, the 5 splittings on the surface 0.29 eV (31%) too low and the 3 recombinations 0.28 eV (22%) too high. In rev-vdW-DF2, 29 differences between them of over 0.2 eV (0.87 on average) were 58% off, and 86% had the right sign. So rev-vdW-DF2 missed our pass mark (0.2 eV and 25%, with differences under 50% off and 85% right in sign). RPBE met it. Trends between faces are barely tested. No measured case had a halogen, a precursor or a large ligand, or was on Mo or a silicide. That check is of clean faces. Among spectators only two values were checked, water's binding among O on Ru and CO's barrier to burning among O on Rh (with 0.44 of a layer, against the measured 0.5), and the mean absolute error was 0.18 eV (20% of the mean size) in rev-vdW-DF2, 0.33 (37%) in r²SCAN+rVV10, 0.18 (21%) in optB88-vdW and 0.27 (30%) in RPBE. These are too few for a pass."], "members": [{"member": "none", "rev-vdW-DF2": -0.84, "r²SCAN+rVV10": -0.85, "optB88-vdW": -0.68, "RPBE": 0.08}, {"member": "N(CH3)2*, 6 in the cell, or 3.9 a nm²", "note": "Its own record lists doubts. ", "rev-vdW-DF2": -0.16, "r²SCAN+rVV10": -0.15, "optB88-vdW": -0.08, "RPBE": 1.23}, {"member": "I*, 10 in the cell, or 6.5 a nm²", "note": "Its own record lists doubts. ", "r²SCAN+rVV10": 2.57, "optB88-vdW": 2.42, "RPBE": 3.95}, {"member": "Br*, 12 in the cell, or 7.9 a nm²", "note": "On the lowest proposed path DFT found no saddle, and its start relaxed straight to the products. Its own record lists doubts. ", "rev-vdW-DF2": 1.22, "r²SCAN+rVV10": 1.27, "optB88-vdW": 1.36, "RPBE": 2.84}, {"member": "CH3O*, 12 in the cell, or 7.9 a nm²", "note": "Its own record lists doubts. ", "r²SCAN+rVV10": 0.35, "optB88-vdW": 0.3, "RPBE": 2.3}, {"member": "Cl*, 14 in the cell, or 9.2 a nm²", "note": "Its own record lists doubts. ", "r²SCAN+rVV10": 2.15, "optB88-vdW": 2.1, "RPBE": 3.49}, {"member": "Si*, 18 in the cell, or 11.8 a nm²", "note": "Its own record lists doubts.", "rev-vdW-DF2": 0.24, "r²SCAN+rVV10": 0.3, "optB88-vdW": 0.24, "RPBE": 1.14}, {"member": "F*, 24 in the cell, or 15.7 a nm²", "note": "Its own record lists doubts.", "rev-vdW-DF2": 1.41, "r²SCAN+rVV10": 1.42, "optB88-vdW": 1.3, "RPBE": 2.58}, {"member": "Ta*, 27 in the cell, or 17.7 a nm²", "note": "The saddle's mode hardly changes the reacting Si–H distance, so it's mainly another motion, such as a turn, a slide or an approach to the slab. Its own record lists doubts. ", "rev-vdW-DF2": -0.85, "r²SCAN+rVV10": -1.12, "optB88-vdW": -0.81, "RPBE": 0.07}]}]}